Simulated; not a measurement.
{"formula": "Rb2AgNbS4", "space_group": "Fddd", "property": "point defect", "of": {"defect": "Sr on Ag's site"}, "method": {"name": "r²SCAN+rVV10 supercell at one k-point, searched from several starting structures in PBEsol, corrected for its size, and set against HSE06's band edges", "program": "VASP 6.6.1, with our DFT code for the band edges and the permittivity, and pydefect 0.10.1 for the correction"}, "notes": ["Charges from +1 to −1 were calculated, in a supercell of 48 atoms whose images lie 11.1 Å apart. There, at one mean-value k-point, away from Γ, VASP relaxed eleven defect structures with PBEsol, and then, with r²SCAN+rVV10, the best at each charge that the defect held. A relaxation stops, often at its first step in the second functional, once it is predicted to gain under 4 meV more in the first or 8 meV in the second, and that gain is counted. One that runs out of steps may have up to 50 meV left. The size correction (after Kumagai and Oba) uses a static permittivity of 5.6 to 7.9 by axis.", "The remaining notes are on the crystal's structure and ground state.", "r²SCAN+rVV10 puts Cu's and Ag's filled d levels too high, so such a compound's gap is typically 0.6 to 1.1 eV too narrow, and can close."], "values": {"host_band_gap_eV": 3.13, "stable_charges": [1, 0], "further_charges_may_be_stable": true, "transition_levels": [{"charges": "+1/0", "above_valence_band_eV": 2.26, "below_conduction_band_eV": 0.87, "kind": "electron localised at the defect"}], "formation_energy_with_fermi_level_at_valence_band_top_eV": {"+1": 0.78, "0": 3.04, "-1": 6.41}, "formation_energy_with_fermi_level_in_mid_gap_eV": 2.34, "growth_for_these_energies": {"favours_the_defect": "most", "chemical_potentials_from_elements_at_0_K_eV": {"Sr": -4.48, "Ag": 0.0}, "in_equilibrium_with": ["elemental Ag", "solid Rb₃NbS₄ from the Materials Project", "solid SrS from the Materials Project", "solid RbNb₂S₄ (structure by analogy)"]}, "unpaired_electrons": {"+1": 0, "0": 1}, "capture_of_a_carrier": {"charge_before": 0, "captures": "hole", "zero_phonon_line_eV": 2.26, "relaxation_energy_eV": 0.45, "mean_phonon_energy_meV": 32, "huang_rhys_factor": 13.8, "classical_barrier_to_nonradiative_capture_eV": 1.84, "emission_peak_if_radiative_eV": 1.81, "emission_width_at_300_K_eV": 0.38}}, "structure": {"origin_choice": 2, "cell": {"a": 5.906, "b": 13.459, "c": 23.266}, "sites": [["Rb", "16g", 0.125, 0.125, 0.4443], ["Ag", "8a", 0.125, 0.125, 0.125], ["Nb", "8b", 0.125, 0.125, 0.625], ["S", "32h", 0.0917, 0.2737, 0.9322]], "relaxed_in": "r²SCAN+rVV10", "starting_structure": "a measured one from the Crystallography Open Database"}, "ground_state": {"method": "r²SCAN+rVV10", "program": "our DFT code", "energy_above_hull_meV_per_atom": 0, "magnetic_order": "none"}, "notes_on_the_results": {"notes": ["Aligned by the mean electrostatic potential, HSE06's valence-band top lies 0.38 eV below r²SCAN+rVV10's, and its conduction-band bottom 0.31 eV above r²SCAN+rVV10's, whose gap is 2.45 eV with the supercell's settings. Unless it is said below, a deep level stays put while those edges move, so its depth changes by that edge's shift.", "At the level (+1/0) the electron is localised on a single Nb (one with 4 S neighbours). Its energy is taken from the orbital that it fills, in the distorted cell with that orbital empty, since r²SCAN would spread it out, and moves with the conduction-band bottom from r²SCAN to HSE06. It isn't known whether the defect can turn negative, since no starting structure put a second electron into the first one's distortion.", "At a charge of +1, it has 6 S at 2.71 to 3.18 Å, where Ag had 4 S at 2.54 Å and 2 Nb at 2.95 Å (of which 2 Nb are now 3.52 to 3.60 Å away), and lies 2.0 Å off the site, and 3 S atoms have moved 0.8 to 0.9 Å off their sites. At a charge of 0 the defect has the localised electron. 70% of its orbital is on one Nb, with 6% on one S nearby. The Nb's 4 bonds to S, of 2.27 to 2.30 Å, lengthen by between 0.01 and 0.07 Å. Farther out, one Sr at 3.52 Å moves most, by 0.32 Å.", "At a charge of −1 it or the atoms near it can rearrange, but the best such structure that was found misses being stable by 0.24 eV where it comes nearest: it has 4 S at 2.76 Å and 2 Nb at 3.17 Å, where Ag had 4 S at 2.54 Å and 2 Nb at 2.95 Å.", "At a charge of 0 the defect can capture a hole from the valence-band top, which frees 2.26 eV. The atoms then move, by 4.1 amu^½ Å in mass-weighted distance, and give 0.45 eV to phonons, so the emission peaks at 1.81 eV. Of that relaxation, 0.15 eV is the correction for the cell's size, mostly for the ions' polarisation beyond it. The motion and its forces are only those within the cell. By the forces that set off that motion, the phonons' mean energy is 32 meV, and so the Huang–Rhys factor is 14. That makes the band 0.28 eV wide at half its height in the cold, and 0.38 eV at 300 K. The two states' parabolas cross 1.8 eV up, which is the classical barrier to capture without light. Any error in HSE06's gap passes into these energies. Stiff modes rule the phonons' mean energy, so the Huang–Rhys factor is a lower bound. In our tests in GaN, this method's emission peaks were 0.15 to 0.9 eV too low.", "By this method an electron also traps itself in the perfect crystal, by 0.17 eV, so no more than the rest of its depth binds it to the defect.", "At a charge of +1 it has moved so far that it is really an interstitial beside a vacancy. Only the nearest neighbours are listed, so longer bonds may be left out. HSE06 often makes so wide a gap too narrow, by a few tenths of an eV or, in the widest, by over 2 eV, so levels may lie further from one edge or both than is given, and one just inside the true gap may be missed. The edges' error also passes into the formation energies of charged states, and of those with a shallow or localised carrier."], "on_the_method": {"known_error": "Twenty donors' levels were 0.15 eV from measured ones on average, but the seven deeper than 0.1 eV were 0.4 off and the worst 1.4; formation energies were 0.5 eV off for Schottky and Frenkel pairs, nearly all in halides, and a like calculation of neutral oxygen vacancies was 0.8 eV off."}}, "run_times": {"this_property": ["Our DFT code, r²SCAN single point, 2 runs (16 atoms): 11 s (20 k-points) and 24 s (120 k-points) on 4 vCPUs (AMD EPYC).", "Our DFT code, r²SCAN single point with band energies (16 atoms, 20 k-points, bands at 64 k-points): 11 s on 16 vCPUs (AMD EPYC).", "Our DFT code, r²SCAN single point with band energies (16 atoms, 20 k-points, bands at 20 k-points): 22 s on 4 vCPUs (AMD EPYC).", "Our DFT code, HSE06 single point with band energies (16 atoms, 24 k-points, bands at 2 k-points): 3.4 min on 16 vCPUs (AMD EPYC).", "Our DFT code, r²SCAN single point with band energies (16 atoms, 75 k-points, bands at 4 k-points): 19 s on 4 vCPUs (AMD EPYC).", "Our DFT code, r²SCAN DFPT Γ-point phonons, permittivity and Born charges with their ground state (16 atoms, 40 k-points, further k-points of its own for the field's response): 55 s on 16 vCPUs (AMD EPYC).", "pydefect, finite-size charge corrections, 13 runs: 2 to 3 s each on 4 vCPUs (AMD EPYC), summing to 27 s.", "Its runs, timed or not, include those on the perfect crystal, and any on an element, but not those behind its hull of competing phases."]}}